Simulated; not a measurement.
{"material": "amorphous SiO₂/largely crystalline HfO₂ with an oxide layer of 50% Sc and 50% Ta, at 10.9×10¹⁴ cations/cm²", "family": "thinner and thicker dipole layers between amorphous silica and largely crystalline hafnia", "design": {"dopant": "Ta", "codopant": "Sc", "share": 50, "cations": 12}, "added_cations_1e14_per_cm2": {"Sc": 5.44, "Ta": 5.44}, "method": "Learned potentials made this structure. NEP89 quenched the two films, and PET-MAD relaxed them, and then, with every mass set to 25 u, melted the middle of the stack at 5000 K, held it at 3200 K for 4.5 ps, cooled it to 1400 K in 9 ps and then to 100 K, and relaxed it. r²SCAN at 500 eV (PAW, Γ point, dipole correction) then relaxed it for up to 12 steps, towards 0.12 eV/Å. Atoms tagged 0 stayed where the potentials put them, and those tagged 2 moved as one body. The undoped stacks' and crystalline oxides' values were calculated beforehand in the DFT code, with the same PAW files. A threshold shift is the vacuum step of a blank, which is the same stack with a layer of HfO₂, less this stack's. The blank's layer has as many cations as this one. What HSE06 adds to the blank is taken from a blank with eight. No cell was tested for whether bonds still join the silica to the hafnia.", "check_against_measurements": "At this dose the method failed its check. With La, Al and Y, mean shifts from the blank were 0.37 V off, where predicting no shift gives 0.29, though the three came out in the measured order. From the stack with no layer, which wasn't the check's zero, they were 0.20 V off. The measured values were interpolated or scaled from other doses, and the other elements and quantities are unchecked at this one. Measured with Sc alone, in other stacks: −0.05 V for a whole film of its oxide, with fixed charge taken out (Adachi et al., ECS Transactions 11(4), 157, 2007). Measured with Ta alone, in other stacks: about +0.1 V from a cap of unknown dose (Sato et al., VLSI Symposium 2008).", "limits": "There is no silicon channel, gate metal or fixed charge, and the layer was put at the interface by hand. The potentials have no explicit long-range electrostatics. PET-MAD's energies favour large dipoles more than r²SCAN's do, so it probably exaggerates differences between layers. The slab's free faces can set its gap. The melt's height is fixed by an assumed volume for each oxide, which the added thickness mostly repeats.", "note": "This is one small glass. Its step scatters from glass to glass by 0.6 to 1.2 V, depending on the layer, so only the mean of many is a prediction. A state's shares are as the DFT code divides it among the atoms, and another division would give other shares.", "zero_of_the_shifts": "The blank only adds HfO₂ to HfO₂, which should shift nothing, yet its vacuum step lies 0.41 ± 0.05 V from that of the stack with no layer, for an unknown cause. So the zero of these shifts is unsure by about that much, and those from the blank were mostly more negative than the measured ones. This layer's mean shift is negative from the blank and positive from the stack with no layer, so the calculation doesn't show which way it moves a threshold.", "threshold_shift_of_all_cells_V": {"mean": -0.111, "standard_error": 0.075, "cells": 128, "mean_from_the_stack_with_no_layer": 0.299}, "r2SCAN": {"vacuum_step_hafnia_less_silica_eV": -1.56, "slab_gap_eV": 3.886, "highest_filled_state_shares": {"O": 0.94, "Si": 0.0, "Hf": 0.05, "Ta": 0.01, "Sc": 0.0}, "lowest_empty_state_shares": {"O": 0.37, "Si": 0.0, "Hf": 0.25, "Ta": 0.31, "Sc": 0.07}, "threshold_shift_V": 0.123, "largest_force_left_eV_per_angstrom": 0.085, "dopants": {"Sc": {"effective_coordination_number": 5.07, "oxygen_bond_angstrom": 2.077, "share_of_its_oxygens_on_Si": 0.31, "share_of_its_oxygens_on_Hf": 0.65}, "Ta": {"effective_coordination_number": 5.59, "oxygen_bond_angstrom": 1.984, "share_of_its_oxygens_on_Si": 0.09, "share_of_its_oxygens_on_Hf": 0.78}}, "Si_O_Si_bridges": 42, "oxygens_on_one_Si": 11, "O_O_bonds": 0}, "structure_from_the_learned_potentials": {"cell_angstrom": [10.5, 10.5, 30.0], "elements": "O O O O Si O Si O O O O O Si O O Si Si Si O Si Si O O O Si O Si O O Si O O O Si O O O O O Si Si O O Si O O O O O Si Si O O O O O O Si Si O Si O O O Si Si O O Si O O Si O Hf Hf O O O O O O O O O O O O Hf O O Hf Hf O O O Hf Hf O O Hf O Hf Hf O Hf Hf Hf Hf O O Hf O Hf O O O O O O O O O O Hf O O O O Hf Hf Hf Hf O O O O Hf O Hf O O Hf O O O O Ta O O O Ta O O O Sc Ta O Sc Sc O O O Ta O O O O O Ta O Sc O O O O Sc Ta O Sc O", "tags": "010011110010000101000110111100010010000011101100100010111111000110101101212112222211122112221222111211121121112222121111211121222112122222212111111111111111111111111111111111111111", "positions_angstrom": [[7.958, 3.794, 7.471], [6.403, 7.49, 12.29], [5.118, 6.359, 5.171], [9.864, 5.05, 5.92], [2.886, 9.694, 9.432], [0.803, 2.878, 9.606], [7.865, 1.883, 14.412], [3.235, 8.993, 10.88], [9.252, 0.925, 7.622], [0.346, 1.408, 5.489], [0.504, 1.436, 11.938], [6.62, 9.999, 7.485], [1.799, 3.466, 8.433], [5.679, 4.941, 7.26], [5.818, 0.955, 5.312], [7.171, 8.232, 11.09], [1.825, 1.175, 6.167], [3.263, 9.21, 12.493], [1.164, 7.209, 6.378], [4.845, 2.131, 5.863], [5.746, 4.946, 5.627], [6.545, 3.654, 9.526], [2.605, 2.696, 11.401], [1.703, 10.051, 6.172], [1.43, 1.818, 10.665], [3.199, 1.568, 13.982], [6.186, 3.384, 11.074], [4.72, 4.084, 11.223], [5.318, 7.782, 7.501], [0.31, 5.913, 6.952], [3.46, 8.271, 5.826], [0.555, 0.516, 15.154], [8.858, 8.914, 8.651], [5.643, 9.071, 8.434], [3.353, 7.633, 13.152], [2.117, 8.838, 8.251], [7.311, 4.863, 5.162], [4.976, 3.59, 5.111], [1.847, 2.175, 7.455], [2.095, 8.552, 6.653], [9.688, 6.996, 9.584], [0.9, 6.714, 12.666], [8.515, 0.83, 10.091], [9.296, 1.217, 5.993], [4.579, 9.809, 13.239], [3.22, 3.814, 9.105], [4.357, 10.012, 8.752], [9.771, 6.56, 7.977], [8.385, 7.322, 10.533], [6.4, 3.652, 7.944], [5.002, 7.804, 5.901], [8.697, 2.614, 5.417], [0.634, 7.65, 10.189], [8.28, 0.032, 5.443], [6.213, 1.934, 14.413], [7.505, 9.704, 11.741], [10.163, 5.543, 10.412], [8.768, 10.443, 8.773], [7.668, 0.797, 11.54], [1.193, 7.805, 17.628], [6.719, 10.214, 5.848], [3.318, 1.574, 5.589], [5.481, 2.404, 7.373], [6.218, 8.577, 9.822], [0.945, 6.274, 11.081], [8.514, 4.124, 5.975], [2.022, 0.521, 9.854], [6.064, 8.851, 5.223], [3.22, 4.049, 10.724], [7.02, 4.104, 12.227], [1.253, 4.799, 7.684], [2.007, 6.898, 13.811], [6.332, 2.296, 23.066], [8.779, 9.229, 20.716], [7.797, 2.293, 24.458], [3.83, 4.891, 16.477], [8.11, 4.108, 20.933], [1.079, 5.796, 23.069], [1.079, 9.3, 23.065], [1.082, 2.299, 23.075], [9.055, 9.309, 22.868], [3.843, 7.55, 24.824], [7.493, 0.322, 20.945], [7.644, 5.81, 19.185], [2.398, 7.383, 20.922], [6.649, 4.041, 24.888], [3.806, 9.31, 22.869], [4.742, 0.612, 15.023], [4.706, 2.093, 19.189], [3.841, 4.048, 24.835], [5.219, 7.544, 23.359], [7.802, 5.793, 24.457], [7.668, 7.609, 21.191], [1.404, 7.549, 24.877], [9.057, 2.297, 22.876], [5.213, 0.546, 23.358], [6.47, 4.158, 19.407], [2.344, 5.543, 14.607], [10.36, 5.467, 19.806], [10.463, 0.549, 23.36], [6.529, 4.186, 17.408], [8.764, 7.625, 17.249], [3.363, 9.222, 20.84], [6.654, 7.544, 24.884], [3.773, 5.861, 20.627], [5.565, 5.816, 16.971], [7.802, 9.298, 24.454], [3.5, 2.492, 20.77], [10.137, 0.413, 21.321], [0.047, 2.655, 20.2], [2.551, 5.796, 24.454], [6.329, 9.295, 23.069], [2.55, 2.297, 24.463], [9.089, 4.048, 24.831], [5.055, 4.033, 21.158], [1.397, 0.546, 24.887], [2.428, 4.173, 20.693], [5.482, 0.539, 17.222], [9.329, 7.907, 19.141], [4.963, 0.463, 21.195], [9.088, 0.545, 24.833], [9.656, 9.223, 16.578], [4.78, 7.636, 21.203], [0.911, 7.338, 19.581], [6.646, 0.546, 24.883], [9.458, 0.437, 19.082], [3.839, 0.549, 24.831], [1.401, 4.05, 24.889], [10.466, 7.549, 23.356], [1.054, 4.031, 18.895], [8.728, 2.052, 20.749], [10.465, 4.045, 23.363], [3.736, 2.265, 16.242], [9.056, 5.799, 22.872], [9.093, 7.55, 24.825], [3.809, 5.794, 22.872], [2.55, 9.301, 24.453], [3.806, 2.301, 22.877], [5.214, 4.042, 23.363], [2.285, 5.862, 18.845], [6.33, 5.792, 23.072], [2.324, 6.358, 16.734], [10.182, 7.561, 21.308], [1.206, 3.09, 14.482], [4.126, 7.493, 17.118], [2.337, 5.395, 11.006], [5.339, 9.058, 17.32], [1.952, 9.96, 13.025], [1.242, 0.372, 17.782], [4.416, 3.932, 13.944], [8.679, 6.081, 20.714], [1.632, 7.758, 15.131], [5.949, 6.086, 14.919], [2.406, 0.747, 20.992], [1.276, 9.388, 16.296], [3.066, 3.64, 15.083], [5.754, 9.256, 15.417], [5.467, 7.816, 13.912], [3.414, 1.042, 17.754], [3.368, 10.032, 16.279], [7.204, 2.176, 19.365], [6.728, 9.5, 18.788], [0.873, 0.759, 19.675], [8.354, 1.024, 15.645], [2.182, 2.265, 18.998], [4.994, 5.57, 19.044], [1.274, 4.611, 16.882], [6.358, 1.739, 11.252], [6.019, 0.598, 19.572], [9.337, 5.968, 16.429], [9.684, 0.848, 17.012], [8.343, 1.345, 12.92], [8.312, 3.456, 14.682], [4.195, 9.791, 19.0], [1.374, 9.363, 19.902], [9.927, 4.113, 15.974], [1.368, 1.259, 13.677], [6.72, 7.602, 17.157], [6.424, 4.261, 14.049], [10.058, 2.89, 17.511]]}, "structure_after_r2SCAN": {"cell_angstrom": [10.5, 10.5, 30.0], "elements": "O O O O Si O Si O O O O O Si O O Si Si Si O Si Si O O O Si O Si O O Si O O O Si O O O O O Si Si O O Si O O O O O Si Si O O O O O O Si Si O Si O O O Si Si O O Si O O Si O Hf Hf O O O O O O O O O O O O Hf O O Hf Hf O O O Hf Hf O O Hf O Hf Hf O Hf Hf Hf Hf O O Hf O Hf O O O O O O O O O O Hf O O O O Hf Hf Hf Hf O O O O Hf O Hf O O Hf O O O O Ta O O O Ta O O O Sc Ta O Sc Sc O O O Ta O O O O O Ta O Sc O O O O Sc Ta O Sc O", "tags": "010011110010000101000110111100010010000011101100100010111111000110101101212112222211122112221222111211121121112222121111211121222112122222212111111111111111111111111111111111111111", "positions_angstrom": [[7.958, 3.794, 7.471], [6.423, 7.279, 12.169], [5.118, 6.359, 5.171], [9.864, 5.05, 5.92], [2.905, 9.652, 9.417], [0.828, 2.85, 9.613], [7.889, 1.496, 14.378], [3.231, 8.828, 10.789], [9.252, 0.925, 7.622], [0.346, 1.408, 5.489], [0.547, 1.254, 11.862], [6.62, 9.999, 7.485], [1.799, 3.466, 8.433], [5.679, 4.941, 7.26], [5.818, 0.955, 5.312], [7.173, 8.11, 11.019], [1.825, 1.175, 6.167], [3.241, 8.895, 12.402], [1.164, 7.209, 6.378], [4.845, 2.131, 5.863], [5.746, 4.946, 5.627], [6.566, 3.571, 9.519], [2.64, 2.625, 11.376], [1.703, 10.051, 6.172], [1.466, 1.761, 10.636], [3.188, 1.205, 13.854], [6.211, 3.252, 11.055], [4.767, 4.007, 11.204], [5.318, 7.782, 7.501], [0.31, 5.913, 6.952], [3.46, 8.271, 5.826], [0.559, 0.158, 15.078], [8.858, 8.914, 8.651], [5.643, 9.071, 8.434], [3.349, 7.289, 12.967], [2.117, 8.838, 8.251], [7.311, 4.863, 5.162], [4.976, 3.59, 5.111], [1.847, 2.175, 7.455], [2.095, 8.552, 6.653], [9.71, 6.862, 9.587], [0.835, 6.427, 12.638], [8.521, 0.793, 10.084], [9.296, 1.217, 5.993], [4.558, 9.471, 13.145], [3.246, 3.768, 9.075], [4.357, 10.012, 8.752], [9.771, 6.56, 7.977], [8.392, 7.215, 10.46], [6.4, 3.652, 7.944], [5.002, 7.804, 5.901], [8.697, 2.614, 5.417], [0.644, 7.5, 10.206], [8.28, 0.032, 5.443], [6.246, 1.547, 14.335], [7.499, 9.564, 11.684], [10.162, 5.38, 10.341], [8.766, 10.432, 8.757], [7.662, 0.658, 11.496], [1.258, 7.366, 17.463], [6.719, 10.214, 5.848], [3.318, 1.574, 5.589], [5.481, 2.404, 7.373], [6.192, 8.503, 9.798], [0.938, 6.092, 11.04], [8.514, 4.124, 5.975], [2.073, 0.484, 9.827], [6.064, 8.851, 5.223], [3.272, 3.965, 10.696], [7.08, 3.903, 12.22], [1.253, 4.799, 7.684], [2.053, 6.508, 13.674], [6.369, 1.756, 22.847], [8.787, 8.692, 20.509], [7.834, 1.754, 24.239], [3.918, 4.489, 16.296], [8.128, 3.583, 20.693], [1.116, 5.256, 22.85], [1.116, 8.761, 22.846], [1.119, 1.76, 22.856], [9.092, 8.77, 22.649], [3.88, 7.01, 24.605], [7.538, -0.187, 20.736], [7.691, 5.277, 18.928], [2.43, 6.87, 20.752], [6.686, 3.502, 24.669], [3.843, 8.771, 22.65], [4.766, 0.22, 14.875], [4.762, 1.623, 19.012], [3.878, 3.508, 24.616], [5.256, 7.005, 23.14], [7.839, 5.253, 24.238], [7.694, 7.063, 20.954], [1.441, 7.009, 24.658], [9.094, 1.757, 22.657], [5.25, 0.007, 23.139], [6.5, 3.614, 19.166], [2.424, 5.125, 14.388], [10.395, 4.965, 19.565], [10.5, 0.009, 23.141], [6.54, 3.692, 17.162], [8.867, 7.169, 17.014], [3.409, 8.706, 20.632], [6.692, 7.004, 24.665], [3.802, 5.352, 20.422], [5.645, 5.389, 16.836], [7.839, 8.758, 24.235], [3.536, 2.0, 20.578], [10.174, -0.128, 21.108], [0.11, 2.15, 20.04], [2.588, 5.256, 24.235], [6.366, 8.756, 22.85], [2.587, 1.758, 24.244], [9.126, 3.508, 24.612], [5.091, 3.512, 20.949], [1.435, 0.006, 24.668], [2.456, 3.674, 20.509], [5.542, 0.089, 17.096], [9.38, 7.427, 18.919], [5.005, -0.058, 20.983], [9.126, 0.006, 24.614], [9.732, 8.784, 16.39], [4.822, 7.119, 20.97], [0.96, 6.84, 19.394], [6.683, 0.007, 24.664], [9.506, -0.001, 18.884], [3.877, 0.009, 24.612], [1.438, 3.51, 24.67], [10.504, 7.009, 23.137], [1.096, 3.518, 18.691], [8.78, 1.52, 20.515], [10.502, 3.506, 23.144], [3.783, 1.839, 16.112], [9.093, 5.259, 22.653], [9.131, 7.01, 24.606], [3.846, 5.254, 22.653], [2.588, 8.761, 24.234], [3.844, 1.761, 22.658], [5.251, 3.503, 23.144], [2.344, 5.382, 18.664], [6.367, 5.252, 22.853], [2.401, 5.922, 16.579], [10.203, 7.025, 21.09], [1.205, 2.718, 14.382], [4.204, 7.056, 16.947], [2.368, 5.296, 10.967], [5.424, 8.601, 17.129], [1.906, 9.583, 12.966], [1.305, -0.114, 17.627], [4.48, 3.489, 13.836], [8.711, 5.54, 20.476], [1.754, 7.33, 15.023], [5.975, 5.71, 14.776], [2.451, 0.247, 20.818], [1.323, 8.958, 16.123], [3.112, 3.229, 14.956], [5.818, 8.861, 15.246], [5.468, 7.427, 13.782], [3.458, 0.572, 17.588], [3.419, 9.611, 16.09], [7.266, 1.654, 19.12], [6.787, 8.997, 18.603], [0.938, 0.25, 19.506], [8.327, 0.543, 15.552], [2.236, 1.771, 18.825], [5.046, 5.06, 18.851], [1.427, 4.119, 16.681], [6.344, 1.6, 11.229], [6.061, 0.1, 19.362], [9.527, 5.544, 16.206], [9.732, 0.414, 16.849], [8.403, 1.117, 12.865], [8.359, 3.045, 14.676], [4.244, 9.306, 18.798], [1.432, 8.856, 19.729], [10.075, 3.675, 15.763], [1.356, 0.896, 13.587], [6.826, 7.152, 16.938], [6.479, 3.875, 14.038], [10.165, 2.458, 17.343]]}, "run_times": ["melt and quench of 2 cells with the learned potential PET-MAD, 64 runs (180 atoms): 2,666 to 7,675 s each on 4 vCPUs (AMD EPYC, Intel Xeon).", "r²SCAN relaxation, 128 runs (180 atoms): 144 to 955 s each on 16 vCPUs (AMD EPYC, Intel Xeon).", "HSE06 single point, 4 runs (180 atoms): 532 to 933 s each on 16 vCPUs (AMD EPYC)."]}